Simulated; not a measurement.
{"formula": "Sc5MnCo6", "space_group": "Immm", "property": "Bader charges", "method": {"name": "r²SCAN, with Bader's analysis of the density", "program": "our DFT code", "known_error": "In our tests on over 100 crystals, our DFT code's and VASP's mean charges of an element differed by 0.01 e in the median, and by about 0.3 e at most, in perchlorates, where our DFT code's match a calculation with all the electrons."}, "notes": ["Sites are numbered by element in the order of the structure's list, and are given only where an element's atoms differ by 0.05 e or more.", "A Bader charge is not an oxidation state: in a salt it's usually smaller, and in an alloy it also counts how the atoms share the space.", "Our own script averages the atoms' charges, and gives any maximum of the density on a bond between two like atoms of a non-metal or metalloid to those atoms.", "Electrons between the atoms, as in an electride, count as an atom's unless the density has a maximum there.", "The remaining notes are on the crystal's structure and ground state.", "r²SCAN puts the magnetic metals Cr, Fe and Co too low in energy beside many of their compounds, so one that has been made can seem unstable, most of all where that element is among its competing phases.", "r²SCAN can give a metal moments that are too large, or that the real one lacks, and can choose the wrong order."], "structure": {"cell": {"a": 4.35, "b": 6.194, "c": 13.085}, "sites": [["Sc", "2a", 0, 0, 0], ["Sc", "4i", 0, 0, 0.3393], ["Sc", "4j", 0.5, 0, 0.1685], ["Mn", "2d", 0.5, 0, 0.5], ["Co", "4h", 0, 0.2414, 0.5], ["Co", "8l", 0, 0.2561, 0.162]], "relaxed_in": "r²SCAN", "starting_structure": "a calculated one from the Alexandria database"}, "values": {"mean_charges_e": {"Sc": 1.41, "Mn": 0.27, "Co": -1.22}, "charges_of_unlike_sites_e": {"Co1": -1.12, "Co2": -1.28}, "mean_basin_volumes_Å3": {"Sc": 10.5, "Mn": 13.2, "Co": 18.5}}, "ground_state": {"method": "r²SCAN", "program": "our DFT code", "energy_above_hull_meV_per_atom": 48, "magnetic_order": "ferromagnetic"}, "run_times": {"this_property": ["Our DFT code, r²SCAN single point with Bader charges (12 atoms, 480 k-points, spin-polarised): 47 s on 16 vCPUs (AMD EPYC)."]}}